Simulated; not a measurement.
{"material": "amorphous Si₀.₈B₀.₂O₁.₉ on InGaAs₂", "family": "amorphous insulators on silicon, germanium and other cubic channels", "design": {"channel": "InGaAs2", "host": "Si", "guest": "B", "share": 0.2, "nitrogen": 0}, "what": "one periodic stack of amorphous Si₀.₈B₀.₂O₁.₉ and InGaAs₂(001), with two interfaces", "formula": "Ga24In24As40B12O126Si48", "method": "A stack is periodic, with two abrupt interfaces on InGaAs₂(001), and has no native oxide, interlayer, hydrogen or fixed charge. Both of the channel's faces end in Ga and In. The insulator has just enough extra anions to take the electrons of the faces' cut bonds. The channel is an unstrained, ordered cell of eight atoms, and not a random alloy. The insulator was melted and quenched between the faces by the learned potential PET-MAD, with every mass set to 25 u, under restraints that keep the channel whole, its back bonds free of anions, the anions apart and the film unpolarised. Then r²SCAN relaxed it for up to about eight steps at one k-point, with the channel's inner planes held, and lined up the two sides by the potentials at their atoms. The insulator's edges are medians over 6 cells of the glass alone, which PET-MAD quenched and r²SCAN relaxed. They are from PBE0 with 1/ε∞ of exact exchange, in one snapshot of PET-MAD's zero-point and 300 K vibrations. The channel's edges are HSE06's at r²SCAN's lattice, with the valence edge raised as spin–orbit coupling raises r²SCAN's. The code is our DFT code, but for the channel's lattice and spin–orbit shift and the glass's ε∞, which are VASP's.", "check_against_measurements": {"summary": "This method failed its check, against internal photoemission from one group on 12 channels and photoemission from seven groups on silicon. Between channels, a change in the insulator's conduction edge over the channel's valence edge was 0.68 eV off (root mean square), where 0.5 was allowed and predicting no change gives 0.70. A change of insulator was 0.69 eV off for electrons, against 0.64, and 0.87 for holes, against 0.92. Without silica, both were about twice as far off as predicting no change. Against internal photoemission, the conduction edges of insulators other than silica lay 0.5 eV too low on silicon, on average, and 0.5 eV too high on germanium. Barriers for holes were 0.7 eV too high on average, and Al₂O₃'s and HfO₂'s on silicon 0.9 to 2.3 eV too high. Nine of the alloy channels weren't compared, SiGe among them. The channel's gap, which the barrier for electrons subtracts, is unchecked, as are the density, the permittivity and the bonds.", "properties": {}}, "caveats": ["The potential feels no long-range field, and it sets where the ions near the interface end up, and so the interface's dipole. Melting eight pairs again in r²SCAN moved their mean barriers by up to 0.7 eV, and the standard errors leave that out.", "A stack has a gap if r²SCAN gives it over 0.3 eV at its one k-point. The others are averaged in, and the mean is unsound if they are the majority.", "By our own rule, a cell is partly crystallised if its cations' strongest Bragg peak is over half a perfect crystal's. Glassy ones have 0.15 to 0.4 of it, and some lie between.", "The hybrid's gaps of these glasses can miss those of real films by about 2 eV either way. Silica's is 9.9 eV against a measured 8.9 (Afanas'ev and Stesmans, 2000)."], "this_stack": {"electron_barrier_ev": 5.377, "hole_barrier_ev": 4.224, "r2scan_gap_at_one_k_point_ev": 1.343}, "mean_of_all_stacks": {"electron_barrier_ev": 4.721, "hole_barrier_ev": 4.878, "percent_with_a_gap": 90.0}, "partly_crystallised": false, "strongest_bragg_peak_of_the_cations": 0.169, "mean_atom_of_the_channel_faces": {"bonds_to_insulator_anions": 2.188, "bonds_to_insulator_cations": 0.25, "bonds_along_the_face": 0.0, "share_with_under_four_bonds": 0.125}, "largest_force_left_ev_angstrom": 0.053, "quench_ps": 13.8, "structure_from_learned_potential": {"lattice_angstrom": [[11.782, 0.0, 0.0], [0.0, 11.782, 0.0], [0.0, 0.0, 35.172]], "sites_fractional": [["Ga", 0.0075, 0.029, 0.4088], ["In", 0.3243, 0.2766, 0.435], ["Ga", 0.9927, 0.4701, 0.4029], ["In", 0.2443, 0.7398, 0.4146], ["Ga", 0.4677, 0.9595, 0.4089], ["In", 0.7315, 0.2706, 0.4285], ["Ga", 0.512, 0.5182, 0.4094], ["In", 0.7259, 0.7084, 0.4227], ["As", 0.1413, 0.3538, 0.3796], ["As", 0.3882, 0.131, 0.3795], ["As", 0.1044, 0.867, 0.3762], ["As", 0.3805, 0.6281, 0.3713], ["As", 0.6177, 0.3718, 0.3738], ["As", 0.871, 0.1462, 0.3774], ["As", 0.6257, 0.8656, 0.3787], ["As", 0.8859, 0.6291, 0.3761], ["Ga", 0.0025, 0.2481, 0.3353], ["In", 0.2446, 0.0006, 0.3377], ["Ga", 0.9995, 0.7495, 0.3329], ["In", 0.2452, 0.4951, 0.3339], ["Ga", 0.5044, 0.2488, 0.3341], ["In", 0.7542, 0.0061, 0.3358], ["Ga", 0.5011, 0.7515, 0.3332], ["In", 0.7507, 0.4987, 0.334], ["As", 0.1151, 0.125, 0.2931], ["As", 0.385, 0.375, 0.2931], ["As", 0.1151, 0.625, 0.2931], ["As", 0.385, 0.875, 0.2931], ["As", 0.6151, 0.125, 0.2931], ["As", 0.885, 0.375, 0.2931], ["As", 0.6151, 0.625, 0.2931], ["As", 0.885, 0.875, 0.2931], ["Ga", 0.0, 0.0, 0.2512], ["In", 0.25, 0.25, 0.2512], ["Ga", 0.0, 0.5, 0.2512], ["In", 0.25, 0.75, 0.2512], ["Ga", 0.5, 0.0, 0.2512], ["In", 0.75, 0.25, 0.2512], ["Ga", 0.5, 0.5, 0.2512], ["In", 0.75, 0.75, 0.2512], ["As", 0.1151, 0.375, 0.2094], ["As", 0.385, 0.125, 0.2094], ["As", 0.1151, 0.875, 0.2094], ["As", 0.385, 0.625, 0.2094], ["As", 0.6151, 0.375, 0.2094], ["As", 0.885, 0.125, 0.2094], ["As", 0.6151, 0.875, 0.2094], ["As", 0.885, 0.625, 0.2094], ["Ga", 0.0, 0.25, 0.1675], ["In", 0.25, 0.0, 0.1675], ["Ga", 0.0, 0.75, 0.1675], ["In", 0.25, 0.5, 0.1675], ["Ga", 0.5, 0.25, 0.1675], ["In", 0.75, 0.0, 0.1675], ["Ga", 0.5, 0.75, 0.1675], ["In", 0.75, 0.5, 0.1675], ["As", 0.1151, 0.125, 0.1256], ["As", 0.385, 0.375, 0.1256], ["As", 0.1151, 0.625, 0.1256], ["As", 0.385, 0.875, 0.1256], ["As", 0.6151, 0.125, 0.1256], ["As", 0.885, 0.375, 0.1256], ["As", 0.6151, 0.625, 0.1256], ["As", 0.885, 0.875, 0.1256], ["Ga", 0.0036, 0.9988, 0.0812], ["In", 0.2532, 0.2429, 0.0819], ["Ga", 0.0015, 0.5015, 0.0848], ["In", 0.2422, 0.7607, 0.0849], ["Ga", 0.4864, 0.0162, 0.0835], ["In", 0.7482, 0.2495, 0.0829], ["Ga", 0.5005, 0.4974, 0.0861], ["In", 0.759, 0.7449, 0.0854], ["As", 0.1141, 0.3771, 0.0438], ["As", 0.3685, 0.1206, 0.0329], ["As", 0.1353, 0.8917, 0.0369], ["As", 0.3746, 0.6204, 0.0483], ["As", 0.6018, 0.3735, 0.0424], ["As", 0.8961, 0.1382, 0.0397], ["As", 0.6223, 0.8895, 0.0512], ["As", 0.8938, 0.6269, 0.0412], ["Ga", 0.9844, 0.2968, 0.9958], ["In", 0.2381, 0.0086, 0.972], ["Ga", 0.0528, 0.726, 0.0069], ["In", 0.2373, 0.5076, 0.0015], ["Ga", 0.4581, 0.2842, 0.9975], ["In", 0.7434, 0.0231, 0.0065], ["Ga", 0.5282, 0.7293, 0.0264], ["In", 0.7616, 0.4805, 0.0074], ["O", 0.4616, 0.6562, 0.8363], ["Si", 0.9903, 0.5068, 0.7166], ["O", 0.6526, 0.5238, 0.8437], ["O", 0.102, 0.2554, 0.79], ["O", 0.7831, 0.2, 0.5376], ["O", 0.223, 0.0936, 0.8203], ["O", 0.0252, 0.4677, 0.6203], ["B", 0.1404, 0.2088, 0.9384], ["O", 0.8234, 0.1403, 0.6261], ["O", 0.2439, 0.4803, 0.6402], ["Si", 0.7703, 0.8606, 0.5154], ["O", 0.3179, 0.8327, 0.5145], ["Si", 0.6002, 0.8714, 0.8658], ["Si", 0.5859, 0.6258, 0.6202], ["O", 0.6694, 0.7718, 0.9413], ["Si", 0.2486, 0.6504, 0.8902], ["B", 0.5764, 0.9734, 0.502], ["O", 0.2373, 0.1753, 0.956], ["Si", 0.3769, 0.8807, 0.7703], ["Si", 0.827, 0.707, 0.5892], ["O", 0.4097, 0.093, 0.6857], ["O", 0.776, 0.3397, 0.8421], ["Si", 0.1139, 0.192, 0.6799], ["Si", 0.3419, 0.1078, 0.7979], ["O", 0.0449, 0.8382, 0.7501], ["Si", 0.605, 0.7481, 0.754], ["O", 0.492, 0.7216, 0.6283], ["O", 0.9386, 0.9539, 0.6178], ["O", 0.005, 0.1213, 0.8382], ["O", 0.4895, 0.4033, 0.9087], ["O", 0.1019, 0.53, 0.6917], ["B", 0.0009, 0.8541, 0.6163], ["O", 0.4253, 0.4336, 0.4433], ["O", 0.8718, 0.3618, 0.58], ["O", 0.8357, 0.9259, 0.955], ["O", 0.0539, 0.0098, 0.9673], ["Si", 0.0252, 0.7016, 0.7595], ["O", 0.1755, 0.1689, 0.5404], ["O", 0.1655, 0.3721, 0.5793], ["O", 0.1892, 0.6943, 0.6472], ["Si", 0.7402, 0.1791, 0.6604], ["O", 0.7776, 0.1354, 0.703], ["O", 0.2503, 0.6265, 0.8448], ["O", 0.3125, 0.9338, 0.7331], ["Si", 0.9423, 0.8105, 0.8262], ["Si", 0.5525, 0.28, 0.9145], ["O", 0.1833, 0.2079, 0.4732], ["Si", 0.2259, 0.4432, 0.5464], ["O", 0.1133, 0.8557, 0.6159], ["O", 0.9408, 0.7694, 0.8698], ["Si", 0.876, 0.2981, 0.5404], ["Si", 0.6658, 0.3999, 0.8237], ["O", 0.2548, 0.7423, 0.5823], ["O", 0.8349, 0.5915, 0.4738], ["B", 0.491, 0.2409, 0.8448], ["O", 0.6129, 0.1335, 0.6518], ["O", 0.6291, 0.641, 0.9993], ["Si", 0.5053, 0.374, 0.4793], ["Si", 0.1508, 0.078, 0.4578], ["Si", 0.5326, 0.0444, 0.6748], ["O", 0.0115, 0.4363, 0.7558], ["Si", 0.4629, 0.5418, 0.5497], ["B", 0.1999, 0.2417, 0.511], ["Si", 0.1112, 0.3412, 0.7548], ["O", 0.142, 0.6356, 0.9801], ["B", 0.3784, 0.8616, 0.9076], ["O", 0.2511, 0.0065, 0.4771], ["O", 0.3004, 0.5868, 0.7061], ["O", 0.6355, 0.8724, 0.5042], ["B", 0.0578, 0.9203, 0.7779], ["Si", 0.681, 0.1169, 0.7357], ["O", 0.5922, 0.0271, 0.7165], ["O", 0.6928, 0.9342, 0.893], ["O", 0.8542, 0.4464, 0.9011], ["Si", 0.3107, 0.0641, 0.7161], ["O", 0.931, 0.7584, 0.6131], ["O", 0.923, 0.4156, 0.6907], ["B", 0.8304, 0.5378, 0.9221], ["O", 0.7417, 0.5109, 0.7042], ["O", 0.2389, 0.3495, 0.5125], ["O", 0.5965, 0.6128, 0.4374], ["O", 0.954, 0.6989, 0.7993], ["Si", 0.4232, 0.496, 0.9334], ["Si", 0.5974, 0.6445, 0.833], ["O", 0.3097, 0.7689, 0.8992], ["O", 0.5092, 0.6056, 0.9382], ["O", 0.0697, 0.0338, 0.7704], ["O", 0.2002, 0.0926, 0.6914], ["O", 0.6331, 0.9898, 0.9639], ["O", 0.1141, 0.6487, 0.8993], ["Si", 0.9698, 0.9443, 0.9399], ["O", 0.5043, 0.4626, 0.5148], ["O", 0.8235, 0.7848, 0.4787], ["O", 0.5521, 0.3324, 0.8338], ["O", 0.6877, 0.2965, 0.9093], ["O", 0.8937, 0.2238, 0.8928], ["O", 0.9013, 0.6277, 0.925], ["O", 0.4748, 0.8784, 0.8844], ["O", 0.1586, 0.094, 0.4119], ["O", 0.0927, 0.2664, 0.7172], ["Si", 0.7217, 0.9304, 0.7926], ["Si", 0.0977, 0.1257, 0.8048], ["O", 0.6446, 0.7398, 0.862], ["Si", 0.2125, 0.5822, 0.6699], ["Si", 0.3501, 0.9152, 0.481], ["O", 0.5943, 0.6673, 0.7175], ["O", 0.7983, 0.7848, 0.5515], ["Si", 0.1451, 0.3991, 0.6241], ["O", 0.0272, 0.1367, 0.5879], ["B", 0.2157, 0.7864, 0.6211], ["Si", 0.6079, 0.5393, 0.7019], ["O", 0.4731, 0.9765, 0.4837], ["O", 0.7808, 0.1421, 0.4634], ["O", 0.5184, 0.9339, 0.648], ["Si", 0.9934, 0.133, 0.8837], ["Si", 0.7042, 0.9062, 0.9375], ["O", 0.3194, 0.1457, 0.7538], ["O", 0.7351, 0.3156, 0.6631], ["O", 0.8789, 0.5866, 0.5724], ["Si", 0.3582, 0.7766, 0.5554], ["O", 0.5544, 0.4284, 0.724], ["O", 0.0675, 0.2862, 0.9534], ["Si", 0.102, 0.5983, 0.4883], ["O", 0.4337, 0.2563, 0.4807], ["O", 0.6215, 0.0738, 0.5119], ["O", 0.4863, 0.8133, 0.7561], ["O", 0.8102, 0.4996, 0.6336], ["O", 0.0526, 0.8882, 0.8159], ["O", 0.6315, 0.6659, 0.7895], ["O", 0.8573, 0.3921, 0.5074], ["O", 0.8558, 0.3632, 0.9815], ["O", 0.3435, 0.4864, 0.5627], ["O", 0.869, 0.4021, 0.4316], ["O", 0.4182, 0.1991, 0.819], ["O", 0.8342, 0.8892, 0.8152], ["O", 0.3095, 0.5471, 0.914], ["Si", 0.2529, 0.5526, 0.7482], ["Si", 0.3425, 0.6659, 0.8136], ["Si", 0.9962, 0.7107, 0.9069], ["O", 0.3831, 0.4313, 0.9734], ["O", 0.6177, 0.9264, 0.8236], ["O", 0.1497, 0.5441, 0.527], ["O", 0.7072, 0.6893, 0.6112], ["Si", 0.8038, 0.3241, 0.8872], ["O", 0.0252, 0.0267, 0.462], ["B", 0.8905, 0.6887, 0.4854], ["O", 0.6731, 0.4057, 0.778], ["Si", 0.8921, 0.4647, 0.472], ["O", 0.5019, 0.1988, 0.8808], ["O", 0.1489, 0.2799, 0.6462], ["Si", 0.6327, 0.6458, 0.9532], ["O", 0.9469, 0.6336, 0.7286], ["O", 0.7029, 0.8446, 0.7567], ["O", 0.4406, 0.8682, 0.5773], ["O", 0.6349, 0.3597, 0.4668], ["O", 0.3087, 0.7908, 0.797], ["O", 0.1931, 0.6476, 0.46], ["O", 0.4344, 0.6716, 0.5385], ["Si", 0.7557, 0.1046, 0.5061], ["O", 0.2262, 0.4175, 0.753], ["O", 0.9995, 0.6916, 0.4968], ["O", 0.7293, 0.058, 0.7744], ["O", 0.5282, 0.2318, 0.956], ["O", 0.0149, 0.8119, 0.938], ["O", 0.3532, 0.9307, 0.9366], ["O", 0.3079, 0.8552, 0.6374], ["Si", 0.9512, 0.0878, 0.6236], ["O", 0.5784, 0.5419, 0.657], ["O", 0.0058, 0.1253, 0.6634], ["O", 0.0003, 0.2463, 0.5316], ["O", 0.0289, 0.4947, 0.4653], ["Si", 0.4372, 0.8482, 0.6242], ["B", 0.0676, 0.1821, 0.5555], ["Si", 0.9025, 0.4801, 0.6009], ["O", 0.7276, 0.5471, 0.9431], ["O", 0.9559, 0.0074, 0.8993], ["Si", 0.7996, 0.4313, 0.6729], ["O", 0.3657, 0.8623, 0.4371], ["O", 0.8233, 0.9859, 0.5162], ["O", 0.6209, 0.2411, 0.7426], ["O", 0.1468, 0.636, 0.7608], ["O", 0.3529, 0.5797, 0.7783], ["B", 0.6151, 0.357, 0.7481], ["O", 0.1139, 0.1671, 0.9022], ["O", 0.4078, 0.9878, 0.7971], ["O", 0.5555, 0.5457, 0.5836]]}, "structure_after_r2scan": {"lattice_angstrom": [[11.782, 0.0, 0.0], [0.0, 11.782, 0.0], [0.0, 0.0, 35.172]], "sites_fractional": [["Ga", 0.0052, 0.0198, 0.4077], ["In", 0.3141, 0.2755, 0.4344], ["Ga", 0.9903, 0.4704, 0.4046], ["In", 0.2393, 0.7329, 0.4132], ["Ga", 0.4684, 0.9606, 0.4122], ["In", 0.732, 0.2668, 0.4282], ["Ga", 0.5119, 0.5137, 0.4103], ["In", 0.7216, 0.7075, 0.4227], ["As", 0.1371, 0.3516, 0.3809], ["As", 0.39, 0.1299, 0.3805], ["As", 0.1029, 0.8623, 0.3748], ["As", 0.3814, 0.6245, 0.3717], ["As", 0.6172, 0.3694, 0.3739], ["As", 0.8713, 0.1434, 0.3777], ["As", 0.6211, 0.8639, 0.3792], ["As", 0.8849, 0.6289, 0.377], ["Ga", 0.0006, 0.2466, 0.3351], ["In", 0.2459, 0.0016, 0.3388], ["Ga", 0.9962, 0.746, 0.3322], ["In", 0.2432, 0.4923, 0.3346], ["Ga", 0.5027, 0.2478, 0.3341], ["In", 0.7519, 0.0038, 0.3363], ["Ga", 0.4992, 0.7503, 0.3334], ["In", 0.7501, 0.4983, 0.3345], ["As", 0.1151, 0.125, 0.2931], ["As", 0.385, 0.375, 0.2931], ["As", 0.1151, 0.625, 0.2931], ["As", 0.385, 0.875, 0.2931], ["As", 0.6151, 0.125, 0.2931], ["As", 0.885, 0.375, 0.2931], ["As", 0.6151, 0.625, 0.2931], ["As", 0.885, 0.875, 0.2931], ["Ga", 0.0, 0.0, 0.2512], ["In", 0.25, 0.25, 0.2512], ["Ga", 0.0, 0.5, 0.2512], ["In", 0.25, 0.75, 0.2512], ["Ga", 0.5, 0.0, 0.2512], ["In", 0.75, 0.25, 0.2512], ["Ga", 0.5, 0.5, 0.2512], ["In", 0.75, 0.75, 0.2512], ["As", 0.1151, 0.375, 0.2094], ["As", 0.385, 0.125, 0.2094], ["As", 0.1151, 0.875, 0.2094], ["As", 0.385, 0.625, 0.2094], ["As", 0.6151, 0.375, 0.2094], ["As", 0.885, 0.125, 0.2094], ["As", 0.6151, 0.875, 0.2094], ["As", 0.885, 0.625, 0.2094], ["Ga", 0.0, 0.25, 0.1675], ["In", 0.25, 0.0, 0.1675], ["Ga", 0.0, 0.75, 0.1675], ["In", 0.25, 0.5, 0.1675], ["Ga", 0.5, 0.25, 0.1675], ["In", 0.75, 0.0, 0.1675], ["Ga", 0.5, 0.75, 0.1675], ["In", 0.75, 0.5, 0.1675], ["As", 0.1151, 0.125, 0.1256], ["As", 0.385, 0.375, 0.1256], ["As", 0.1151, 0.625, 0.1256], ["As", 0.385, 0.875, 0.1256], ["As", 0.6151, 0.125, 0.1256], ["As", 0.885, 0.375, 0.1256], ["As", 0.6151, 0.625, 0.1256], ["As", 0.885, 0.875, 0.1256], ["Ga", 0.0026, 0.9993, 0.081], ["In", 0.2529, 0.2425, 0.0817], ["Ga", 0.0008, 0.5023, 0.0846], ["In", 0.2424, 0.761, 0.0846], ["Ga", 0.4867, 0.0156, 0.0831], ["In", 0.7481, 0.2491, 0.0823], ["Ga", 0.5005, 0.4973, 0.0859], ["In", 0.7562, 0.7479, 0.0852], ["As", 0.113, 0.3766, 0.044], ["As", 0.367, 0.1179, 0.033], ["As", 0.1345, 0.8936, 0.0367], ["As", 0.3745, 0.6196, 0.0481], ["As", 0.5991, 0.3719, 0.0422], ["As", 0.8961, 0.1376, 0.0387], ["As", 0.6217, 0.8911, 0.0492], ["As", 0.8925, 0.6292, 0.0416], ["Ga", 0.9815, 0.2984, 0.9959], ["In", 0.2322, 0.0057, 0.9707], ["Ga", 0.0517, 0.7265, 0.0081], ["In", 0.2371, 0.5067, 0.0018], ["Ga", 0.4535, 0.2836, 0.9973], ["In", 0.744, 0.0237, 0.004], ["Ga", 0.5269, 0.7298, 0.0256], ["In", 0.7579, 0.484, 0.0089], ["O", 0.4522, 0.6466, 0.8368], ["Si", 0.9873, 0.5044, 0.7147], ["O", 0.646, 0.5168, 0.8426], ["O", 0.0969, 0.2524, 0.7881], ["O", 0.7655, 0.2039, 0.537], ["O", 0.2229, 0.0962, 0.8193], ["O", 0.018, 0.4675, 0.6193], ["B", 0.133, 0.2084, 0.9393], ["O", 0.8138, 0.1289, 0.6248], ["O", 0.2385, 0.4732, 0.6384], ["Si", 0.7632, 0.8608, 0.5157], ["O", 0.3264, 0.8353, 0.5136], ["Si", 0.5933, 0.8631, 0.8645], ["Si", 0.5773, 0.6163, 0.6201], ["O", 0.6657, 0.7694, 0.9415], ["Si", 0.2437, 0.6445, 0.8896], ["B", 0.5741, 0.9729, 0.4961], ["O", 0.2272, 0.1749, 0.9586], ["Si", 0.3671, 0.871, 0.7681], ["Si", 0.8159, 0.7022, 0.5885], ["O", 0.4012, 0.0795, 0.6838], ["O", 0.7695, 0.3322, 0.8414], ["Si", 0.1051, 0.1877, 0.678], ["Si", 0.3408, 0.1003, 0.7958], ["O", 0.0439, 0.8337, 0.7502], ["Si", 0.5937, 0.7375, 0.7524], ["O", 0.4825, 0.7101, 0.63], ["O", 0.9344, 0.947, 0.6164], ["O", 0.006, 0.1206, 0.8378], ["O", 0.4898, 0.401, 0.9094], ["O", 0.0994, 0.5266, 0.69], ["B", 0.9946, 0.8462, 0.6144], ["O", 0.4235, 0.4272, 0.443], ["O", 0.8654, 0.3572, 0.5802], ["O", 0.8315, 0.9237, 0.9533], ["O", 0.0482, 0.0014, 0.9666], ["Si", 0.0236, 0.6967, 0.7578], ["O", 0.162, 0.1679, 0.5388], ["O", 0.1547, 0.3693, 0.5776], ["O", 0.1918, 0.6885, 0.6454], ["Si", 0.7335, 0.1695, 0.6596], ["O", 0.7709, 0.1232, 0.7018], ["O", 0.242, 0.6196, 0.8443], ["O", 0.2996, 0.9255, 0.7318], ["Si", 0.9363, 0.8005, 0.8249], ["Si", 0.5453, 0.2738, 0.9142], ["O", 0.1711, 0.2032, 0.4716], ["Si", 0.2162, 0.4398, 0.5447], ["O", 0.1073, 0.8455, 0.614], ["O", 0.9348, 0.7572, 0.8682], ["Si", 0.8632, 0.2979, 0.5397], ["Si", 0.6585, 0.3923, 0.8231], ["O", 0.2528, 0.7387, 0.5799], ["O", 0.8294, 0.5956, 0.4741], ["B", 0.4855, 0.2328, 0.8445], ["O", 0.6045, 0.1268, 0.6517], ["O", 0.6279, 0.6389, 0.9994], ["Si", 0.4986, 0.3638, 0.4791], ["Si", 0.147, 0.0716, 0.4566], ["Si", 0.526, 0.0346, 0.6739], ["O", 0.0072, 0.434, 0.754], ["Si", 0.4565, 0.5328, 0.5482], ["B", 0.1856, 0.2395, 0.509], ["Si", 0.1049, 0.3369, 0.7526], ["O", 0.1435, 0.6377, 0.9822], ["B", 0.3719, 0.8568, 0.9064], ["O", 0.2513, 0.0075, 0.4768], ["O", 0.299, 0.5788, 0.7044], ["O", 0.6299, 0.8723, 0.5019], ["B", 0.0535, 0.9156, 0.7781], ["Si", 0.6748, 0.1054, 0.7346], ["O", 0.5839, 0.0173, 0.7158], ["O", 0.6867, 0.9273, 0.8912], ["O", 0.8449, 0.4363, 0.9015], ["Si", 0.3017, 0.0555, 0.7143], ["O", 0.9216, 0.7525, 0.6119], ["O", 0.9193, 0.413, 0.6893], ["B", 0.8243, 0.5298, 0.9217], ["O", 0.7335, 0.498, 0.7044], ["O", 0.2212, 0.3487, 0.5099], ["O", 0.5996, 0.6043, 0.4386], ["O", 0.9543, 0.6903, 0.7979], ["Si", 0.421, 0.4934, 0.9333], ["Si", 0.588, 0.6364, 0.8326], ["O", 0.3034, 0.7637, 0.8985], ["O", 0.5049, 0.6037, 0.9392], ["O", 0.0687, 0.0287, 0.7706], ["O", 0.1921, 0.0892, 0.69], ["O", 0.6304, 0.9889, 0.9622], ["O", 0.1103, 0.6411, 0.9002], ["Si", 0.9659, 0.9375, 0.9381], ["O", 0.5031, 0.4542, 0.5142], ["O", 0.8214, 0.7895, 0.4793], ["O", 0.5462, 0.3267, 0.8357], ["O", 0.6812, 0.2816, 0.9084], ["O", 0.8883, 0.2158, 0.8925], ["O", 0.8987, 0.6171, 0.9245], ["O", 0.4685, 0.8726, 0.8833], ["O", 0.155, 0.088, 0.4108], ["O", 0.0835, 0.2617, 0.7153], ["Si", 0.7137, 0.9172, 0.7908], ["Si", 0.0967, 0.1238, 0.8038], ["O", 0.6358, 0.7306, 0.862], ["Si", 0.2112, 0.576, 0.668], ["Si", 0.3468, 0.9125, 0.4781], ["O", 0.5842, 0.6525, 0.717], ["O", 0.7847, 0.7816, 0.5515], ["Si", 0.1365, 0.3957, 0.6223], ["O", 0.0168, 0.1322, 0.5864], ["B", 0.2126, 0.7811, 0.6189], ["Si", 0.5997, 0.5253, 0.7011], ["O", 0.4744, 0.9719, 0.4743], ["O", 0.7875, 0.1407, 0.4637], ["O", 0.5165, 0.9231, 0.6475], ["Si", 0.9906, 0.1283, 0.8831], ["Si", 0.6996, 0.9032, 0.9359], ["O", 0.3159, 0.1372, 0.7518], ["O", 0.7337, 0.3059, 0.6627], ["O", 0.8671, 0.5819, 0.5717], ["Si", 0.3588, 0.7704, 0.5537], ["O", 0.5461, 0.4145, 0.723], ["O", 0.0606, 0.2889, 0.9527], ["Si", 0.0959, 0.5995, 0.4884], ["O", 0.4188, 0.2515, 0.4814], ["O", 0.6136, 0.0747, 0.5061], ["O", 0.4756, 0.8044, 0.7528], ["O", 0.8025, 0.4944, 0.6335], ["O", 0.0433, 0.884, 0.816], ["O", 0.6181, 0.6598, 0.789], ["O", 0.8485, 0.397, 0.5082], ["O", 0.8517, 0.3649, 0.9837], ["O", 0.337, 0.4761, 0.5604], ["O", 0.8622, 0.4047, 0.4321], ["O", 0.4256, 0.1854, 0.8162], ["O", 0.8248, 0.8737, 0.8137], ["O", 0.307, 0.5433, 0.9139], ["Si", 0.2497, 0.5455, 0.7463], ["Si", 0.3349, 0.6566, 0.8129], ["Si", 0.9907, 0.7018, 0.9058], ["O", 0.3813, 0.4296, 0.9736], ["O", 0.6097, 0.9143, 0.8218], ["O", 0.1427, 0.5455, 0.5273], ["O", 0.6975, 0.6823, 0.6113], ["Si", 0.7966, 0.3147, 0.8864], ["O", 0.0243, 0.0137, 0.461], ["B", 0.8863, 0.6923, 0.4855], ["O", 0.6629, 0.3948, 0.7775], ["Si", 0.8839, 0.4676, 0.4724], ["O", 0.4869, 0.1944, 0.8813], ["O", 0.1387, 0.2763, 0.6444], ["Si", 0.6297, 0.6431, 0.953], ["O", 0.9445, 0.6316, 0.7265], ["O", 0.6932, 0.8325, 0.7547], ["O", 0.4448, 0.855, 0.577], ["O", 0.6276, 0.342, 0.4672], ["O", 0.3023, 0.7813, 0.7959], ["O", 0.1877, 0.6473, 0.4601], ["O", 0.4274, 0.6619, 0.5362], ["Si", 0.7494, 0.1057, 0.5055], ["O", 0.2213, 0.4108, 0.7508], ["O", 0.9948, 0.6935, 0.4972], ["O", 0.7235, 0.0451, 0.7731], ["O", 0.5216, 0.2276, 0.9561], ["O", 0.0079, 0.805, 0.9362], ["O", 0.3467, 0.9276, 0.9352], ["O", 0.3036, 0.8526, 0.635], ["Si", 0.9432, 0.0809, 0.6219], ["O", 0.5726, 0.5293, 0.6561], ["O", 0.9971, 0.1203, 0.6617], ["O", 0.9839, 0.2398, 0.5301], ["O", 0.0214, 0.4965, 0.4656], ["Si", 0.4341, 0.8385, 0.6237], ["B", 0.0541, 0.1777, 0.5537], ["Si", 0.8941, 0.477, 0.6003], ["O", 0.7227, 0.5435, 0.9429], ["O", 0.9549, 0.0011, 0.8976], ["Si", 0.7945, 0.4235, 0.6723], ["O", 0.3547, 0.8586, 0.4347], ["O", 0.8122, 0.9875, 0.5192], ["O", 0.6157, 0.2291, 0.7423], ["O", 0.1448, 0.6305, 0.7587], ["O", 0.3472, 0.5699, 0.7778], ["B", 0.6075, 0.3447, 0.7474], ["O", 0.1085, 0.1622, 0.9035], ["O", 0.3993, 0.9768, 0.7952], ["O", 0.5455, 0.539, 0.5832]]}, "definitions": "The barrier for holes is the channel's valence edge less the insulator's, and that for electrons is the insulator's conduction edge less the channel's. By our own rule, the glass's valence edge passes over one filled level for every 20 anions, which in oxides usually puts it 0.2 to 0.7 eV under the highest, and with nitrogen can put it further. Its conduction edge passes over up to as many empty levels that are spread over fewer than ten atoms.", "run_times": ["r²SCAN and HSE06 on the channel's crystal in our DFT code (8 atoms): 279 s on 16 vCPUs (AMD EPYC).", "melt, quench and vibrations of the glass with PET-MAD, 6 runs (116 atoms): 1,017 to 2,958 s each on 4 vCPUs (AMD EPYC, Intel Xeon).", "r²SCAN relaxation of the glass in our DFT code, 6 runs (116 atoms): 87 to 425 s each on 16 vCPUs (AMD EPYC, Intel Xeon).", "levels of the glass in our DFT code, once with HSE06 and twice with dielectric-dependent PBE0, 6 runs (116 atoms): 215 to 599 s each on 16 vCPUs (AMD EPYC, Intel Xeon).", "melt and quench of the insulator on the channel with PET-MAD, 10 runs (274 atoms): 664 to 2,406 s each on 16 vCPUs (AMD EPYC, Intel Xeon).", "r²SCAN relaxation of the stack in our DFT code, 10 runs (274 atoms): 222 to 612 s each on 16 vCPUs (AMD EPYC, Intel Xeon)."]}